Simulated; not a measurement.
{"formula": "C16H14Br2S2", "space_group": "P1", "property": "electric field gradients and quadrupole couplings", "method": {"name": "r²SCAN+rVV10", "program": "dft", "known_error": "In our tests on 74 crystals, 83 quadrupole couplings of various elements lay typically 10% from the measured ones, and within 25% four times in five, though small ones can be far off."}, "notes": ["The gradients are for atoms at rest. Vzz is the tensor's principal value of largest size. A coupling is the size of eQVzz/h, for the isotope's tabulated quadrupole moment Q (Stone, IAEA, INDC(NDS)-0833, 2021). A site's number counts its element's sites in the structure's order.", "Our tests had no ²H. Where water or a CH₃, NH₃ or NH₄ group turns, a measured coupling is an average, and can be far smaller.", "The remaining notes are on the crystal's structure and ground state.", "In a crystal of molecules, the gap in r²SCAN+rVV10 was typically 35 to 45% narrower than by G₀W₀ in our tests."], "caution": "Some of these results are doubtful; see the notes after them.", "values": {"sites": {"C1": {"Vzz_1e21_V_per_m2": 2.42, "asymmetry": 0.59}, "C2": {"Vzz_1e21_V_per_m2": 2.15, "asymmetry": 0.09}, "C3": {"Vzz_1e21_V_per_m2": 2.44, "asymmetry": 0.52}, "C4": {"Vzz_1e21_V_per_m2": 2.73, "asymmetry": 0.18}, "C5": {"Vzz_1e21_V_per_m2": 2.61, "asymmetry": 0.19}, "C6": {"Vzz_1e21_V_per_m2": 2.87, "asymmetry": 0.1}, "C7": {"Vzz_1e21_V_per_m2": 2.72, "asymmetry": 0.16}, "C8": {"Vzz_1e21_V_per_m2": 2.48, "asymmetry": 0.61}, "C9": {"Vzz_1e21_V_per_m2": 2.56, "asymmetry": 0.28}, "C10": {"Vzz_1e21_V_per_m2": 2.61, "asymmetry": 0.23}, "C11": {"Vzz_1e21_V_per_m2": 2.42, "asymmetry": 0.3}, "C12": {"Vzz_1e21_V_per_m2": 2.43, "asymmetry": 0.55}, "C13": {"Vzz_1e21_V_per_m2": 2.62, "asymmetry": 0.19}, "C14": {"Vzz_1e21_V_per_m2": 2.68, "asymmetry": 0.21}, "C15": {"Vzz_1e21_V_per_m2": 2.25, "asymmetry": 0.51}, "C16": {"Vzz_1e21_V_per_m2": 2.47, "asymmetry": 0.58}, "C17": {"Vzz_1e21_V_per_m2": 2.69, "asymmetry": 0.17}, "C18": {"Vzz_1e21_V_per_m2": 2.12, "asymmetry": 0.36}, "C19": {"Vzz_1e21_V_per_m2": -3.18, "asymmetry": 0.9}, "C20": {"Vzz_1e21_V_per_m2": 2.38, "asymmetry": 0.31}, "C21": {"Vzz_1e21_V_per_m2": 2.48, "asymmetry": 0.18}, "C22": {"Vzz_1e21_V_per_m2": 2.11, "asymmetry": 0.09}, "C23": {"Vzz_1e21_V_per_m2": 2.3, "asymmetry": 0.49}, "C24": {"Vzz_1e21_V_per_m2": -3.23, "asymmetry": 0.9}, "C25": {"Vzz_1e21_V_per_m2": 2.36, "asymmetry": 0.12}, "C26": {"Vzz_1e21_V_per_m2": 2.09, "asymmetry": 0.25}, "C27": {"Vzz_1e21_V_per_m2": 2.12, "asymmetry": 0.34}, "C28": {"Vzz_1e21_V_per_m2": -3.16, "asymmetry": 0.76}, "C29": {"Vzz_1e21_V_per_m2": 2.43, "asymmetry": 0.2}, "C30": {"Vzz_1e21_V_per_m2": 2.28, "asymmetry": 0.49}, "C31": {"Vzz_1e21_V_per_m2": -3.11, "asymmetry": 0.92}, "C32": {"Vzz_1e21_V_per_m2": 2.08, "asymmetry": 0.26}, "H1": {"Vzz_1e21_V_per_m2": 2.86, "asymmetry": 0.07, "isotope": "2H", "quadrupole_coupling_size_MHz": 0.198, "highest_NQR_line_MHz": 0.152}, "H2": {"Vzz_1e21_V_per_m2": 2.86, "asymmetry": 0.08, "isotope": "2H", "quadrupole_coupling_size_MHz": 0.198, "highest_NQR_line_MHz": 0.152}, "H3": {"Vzz_1e21_V_per_m2": 2.76, "asymmetry": 0.03, "isotope": "2H", "quadrupole_coupling_size_MHz": 0.191, "highest_NQR_line_MHz": 0.145}, "H4": {"Vzz_1e21_V_per_m2": 2.86, "asymmetry": 0.06, "isotope": "2H", "quadrupole_coupling_size_MHz": 0.197, "highest_NQR_line_MHz": 0.151}, "H5": {"Vzz_1e21_V_per_m2": 2.78, "asymmetry": 0.03, "isotope": "2H", "quadrupole_coupling_size_MHz": 0.192, "highest_NQR_line_MHz": 0.145}, "H6": {"Vzz_1e21_V_per_m2": 2.91, "asymmetry": 0.06, "isotope": "2H", "quadrupole_coupling_size_MHz": 0.201, "highest_NQR_line_MHz": 0.154}, "H7": {"Vzz_1e21_V_per_m2": 2.84, "asymmetry": 0.07, "isotope": "2H", "quadrupole_coupling_size_MHz": 0.196, "highest_NQR_line_MHz": 0.151}, "H8": {"Vzz_1e21_V_per_m2": 2.68, "asymmetry": 0.03, "isotope": "2H", "quadrupole_coupling_size_MHz": 0.185, "highest_NQR_line_MHz": 0.14}, "H9": {"Vzz_1e21_V_per_m2": 2.72, "asymmetry": 0.02, "isotope": "2H", "quadrupole_coupling_size_MHz": 0.188, "highest_NQR_line_MHz": 0.142}, "H10": {"Vzz_1e21_V_per_m2": 2.87, "asymmetry": 0.07, "isotope": "2H", "quadrupole_coupling_size_MHz": 0.198, "highest_NQR_line_MHz": 0.152}, "H11": {"Vzz_1e21_V_per_m2": 2.71, "asymmetry": 0.03, "isotope": "2H", "quadrupole_coupling_size_MHz": 0.187, "highest_NQR_line_MHz": 0.142}, "H12": {"Vzz_1e21_V_per_m2": 2.72, "asymmetry": 0.03, "isotope": "2H", "quadrupole_coupling_size_MHz": 0.188, "highest_NQR_line_MHz": 0.142}, "H13": {"Vzz_1e21_V_per_m2": 2.72, "asymmetry": 0.03, "isotope": "2H", "quadrupole_coupling_size_MHz": 0.188, "highest_NQR_line_MHz": 0.142}, "H14": {"Vzz_1e21_V_per_m2": 2.82, "asymmetry": 0.08, "isotope": "2H", "quadrupole_coupling_size_MHz": 0.195, "highest_NQR_line_MHz": 0.15}, "H15": {"Vzz_1e21_V_per_m2": 2.64, "asymmetry": 0.04, "isotope": "2H", "quadrupole_coupling_size_MHz": 0.183, "highest_NQR_line_MHz": 0.139}, "H16": {"Vzz_1e21_V_per_m2": 2.71, "asymmetry": 0.04, "isotope": "2H", "quadrupole_coupling_size_MHz": 0.187, "highest_NQR_line_MHz": 0.142}, "H17": {"Vzz_1e21_V_per_m2": 2.84, "asymmetry": 0.07, "isotope": "2H", "quadrupole_coupling_size_MHz": 0.196, "highest_NQR_line_MHz": 0.151}, "H18": {"Vzz_1e21_V_per_m2": 2.88, "asymmetry": 0.06, "isotope": "2H", "quadrupole_coupling_size_MHz": 0.199, "highest_NQR_line_MHz": 0.153}, "H19": {"Vzz_1e21_V_per_m2": 2.86, "asymmetry": 0.07, "isotope": "2H", "quadrupole_coupling_size_MHz": 0.198, "highest_NQR_line_MHz": 0.152}, "H20": {"Vzz_1e21_V_per_m2": 2.84, "asymmetry": 0.09, "isotope": "2H", "quadrupole_coupling_size_MHz": 0.196, "highest_NQR_line_MHz": 0.152}, "H21": {"Vzz_1e21_V_per_m2": 2.71, "asymmetry": 0.04, "isotope": "2H", "quadrupole_coupling_size_MHz": 0.187, "highest_NQR_line_MHz": 0.142}, "H22": {"Vzz_1e21_V_per_m2": 2.64, "asymmetry": 0.05, "isotope": "2H", "quadrupole_coupling_size_MHz": 0.182, "highest_NQR_line_MHz": 0.139}, "H23": {"Vzz_1e21_V_per_m2": 2.73, "asymmetry": 0.04, "isotope": "2H", "quadrupole_coupling_size_MHz": 0.189, "highest_NQR_line_MHz": 0.143}, "H24": {"Vzz_1e21_V_per_m2": 2.74, "asymmetry": 0.03, "isotope": "2H", "quadrupole_coupling_size_MHz": 0.19, "highest_NQR_line_MHz": 0.143}, "H25": {"Vzz_1e21_V_per_m2": 2.75, "asymmetry": 0.03, "isotope": "2H", "quadrupole_coupling_size_MHz": 0.19, "highest_NQR_line_MHz": 0.144}, "H26": {"Vzz_1e21_V_per_m2": 2.72, "asymmetry": 0.04, "isotope": "2H", "quadrupole_coupling_size_MHz": 0.188, "highest_NQR_line_MHz": 0.143}, "H27": {"Vzz_1e21_V_per_m2": 2.81, "asymmetry": 0.07, "isotope": "2H", "quadrupole_coupling_size_MHz": 0.194, "highest_NQR_line_MHz": 0.149}, "H28": {"Vzz_1e21_V_per_m2": 2.72, "asymmetry": 0.03, "isotope": "2H", "quadrupole_coupling_size_MHz": 0.188, "highest_NQR_line_MHz": 0.142}, "S1": {"Vzz_1e21_V_per_m2": -27.2, "asymmetry": 0.6, "isotope": "33S", "quadrupole_coupling_size_MHz": 45.6, "highest_NQR_line_MHz": 24.1}, "S2": {"Vzz_1e21_V_per_m2": -26.1, "asymmetry": 0.61, "isotope": "33S", "quadrupole_coupling_size_MHz": 43.8, "highest_NQR_line_MHz": 23.2}, "S3": {"Vzz_1e21_V_per_m2": -26.8, "asymmetry": 0.61, "isotope": "33S", "quadrupole_coupling_size_MHz": 44.9, "highest_NQR_line_MHz": 23.8}, "S4": {"Vzz_1e21_V_per_m2": -26.3, "asymmetry": 0.61, "isotope": "33S", "quadrupole_coupling_size_MHz": 44.1, "highest_NQR_line_MHz": 23.4}, "Br1": {"Vzz_1e21_V_per_m2": 72.9, "asymmetry": 0.11, "Vzz_axis": "towards a neighbouring C", "isotope": "79Br", "quadrupole_coupling_size_MHz": 544, "highest_NQR_line_MHz": 273}, "Br2": {"Vzz_1e21_V_per_m2": 72.4, "asymmetry": 0.1, "Vzz_axis": "towards a neighbouring C", "isotope": "79Br", "quadrupole_coupling_size_MHz": 540, "highest_NQR_line_MHz": 271}, "Br3": {"Vzz_1e21_V_per_m2": 73.1, "asymmetry": 0.11, "Vzz_axis": "towards a neighbouring C", "isotope": "79Br", "quadrupole_coupling_size_MHz": 546, "highest_NQR_line_MHz": 273}, "Br4": {"Vzz_1e21_V_per_m2": 72.7, "asymmetry": 0.11, "Vzz_axis": "towards a neighbouring C", "isotope": "79Br", "quadrupole_coupling_size_MHz": 543, "highest_NQR_line_MHz": 272}}}, "structure": {"cell": {"a": 6.755, "b": 9.823, "c": 12.039, "alpha": 91.77, "beta": 104.2, "gamma": 103.34}, "sites": [["C", "1a", 0, 0, 0], ["C", "1a", 0.0042, 0.7864, 0.6223], ["C", "1a", 0.01, 0.9874, 0.4995], ["C", "1a", 0.0166, 0.1105, 0.9302], ["C", "1a", 0.0959, 0.0283, 0.1177], ["C", "1a", 0.1116, 0.2476, 0.978], ["C", "1a", 0.1901, 0.1654, 0.1654], ["C", "1a", 0.1915, 0.2775, 0.0966], ["C", "1a", 0.2657, 0.4495, 0.5685], ["C", "1a", 0.2695, 0.6484, 0.4421], ["C", "1a", 0.2751, 0.4262, 0.1523], ["C", "1a", 0.3268, 0.6019, 0.5508], ["C", "1a", 0.35, 0.786, 0.4225], ["C", "1a", 0.4559, 0.6987, 0.6414], ["C", "1a", 0.472, 0.9297, 0.9222], ["C", "1a", 0.4917, 0.8803, 0.5114], ["C", "1a", 0.5371, 0.8362, 0.6216], ["C", "1a", 0.5533, 0.079, 0.9765], ["C", "1a", 0.5578, 0.1953, 0.9126], ["C", "1a", 0.5968, 0.0244, 0.4863], ["C", "1a", 0.6327, 0.1075, 0.095], ["C", "1a", 0.6536, 0.3311, 0.9616], ["C", "1a", 0.6705, 0.4085, 0.5772], ["C", "1a", 0.726, 0.2435, 0.1445], ["C", "1a", 0.7329, 0.5981, 0.445], ["C", "1a", 0.7489, 0.3581, 0.0793], ["C", "1a", 0.7794, 0.5526, 0.5545], ["C", "1a", 0.8152, 0.7351, 0.4257], ["C", "1a", 0.8698, 0.8565, 0.9499], ["C", "1a", 0.8771, 0.5024, 0.1277], ["C", "1a", 0.9253, 0.6484, 0.6409], ["C", "1a", 0.9448, 0.8344, 0.5143], ["H", "1a", 0.0876, 0.943, 0.1729], ["H", "1a", 0.1086, 0.8601, 0.6929], ["H", "1a", 0.0986, 0.4024, 0.5299], ["H", "1a", 0.1147, 0.3329, 0.9228], ["H", "1a", 0.175, 0.0315, 0.5443], ["H", "1a", 0.1679, 0.5742, 0.3711], ["H", "1a", 0.2573, 0.1869, 0.2577], ["H", "1a", 0.2888, 0.4278, 0.2447], ["H", "1a", 0.2994, 0.4323, 0.6597], ["H", "1a", 0.3101, 0.8182, 0.336], ["H", "1a", 0.3121, 0.8855, 0.93], ["H", "1a", 0.4328, 0.4723, 0.1419], ["H", "1a", 0.4633, 0.9258, 0.8305], ["H", "1a", 0.4982, 0.665, 0.7274], ["H", "1a", 0.5204, 0.1035, 0.5106], ["H", "1a", 0.584, 0.0275, 0.3942], ["H", "1a", 0.6292, 0.0207, 0.1484], ["H", "1a", 0.6474, 0.9093, 0.6907], ["H", "1a", 0.6218, 0.5261, 0.3757], ["H", "1a", 0.6636, 0.4176, 0.9077], ["H", "1a", 0.6795, 0.4043, 0.6687], ["H", "1a", 0.7486, 0.3295, 0.5544], ["H", "1a", 0.797, 0.5816, 0.0905], ["H", "1a", 0.8411, 0.8453, 0.8563], ["H", "1a", 0.9017, 0.5165, 0.2207], ["H", "1a", 0.9471, 0.7745, 0.9836], ["H", "1a", 0.9488, 0.0902, 0.8377], ["H", "1a", 0.9891, 1.007, 0.4092], ["S", "1a", 0.1309, 0.5542, 0.092], ["S", "1a", 0.3965, 0.3427, 0.4976], ["S", "1a", 0.616, 0.8039, 0.9862], ["S", "1a", 0.8715, 0.0934, 0.5651], ["Br", "1a", 0.0176, 0.5927, 0.7917], ["Br", "1a", 0.4363, 0.1727, 0.7508], ["Br", "1a", 0.736, 0.7838, 0.2719], ["Br", "1a", 0.8318, 0.2657, 0.3079]], "relaxed_in": "r²SCAN+rVV10", "starting_structure": "a measured one from the Crystallography Open Database"}, "ground_state": {"method": "r²SCAN+rVV10", "program": "dft", "energy_above_hull_meV_per_atom": 154, "magnetic_order": "none"}, "notes_on_the_results": {"notes": ["By Löwdin's projections, Br1's p orbital along the axis of Vzz holds 1.21 electrons, and the two across it 1.94 each on average; Br3's p orbital along the axis of Vzz holds 1.20 electrons, and the two across it 1.94 each on average; Br4's p orbital along the axis of Vzz holds 1.21 electrons, and the two across it 1.94 each on average. These counts move charge from anions to cations, so they compare only between sites with like neighbours, and to about 0.03 electron. In our tests such counts followed large changes of a gradient, but not always those of about 10%.", "Where the asymmetry is near 1, Vzz's sign and axis say little."]}, "run_times": {"this_property": ["r²SCAN+rVV10 single point with electric field gradients (68 atoms, 60 k-points): 58 s on 16 vCPUs (Intel Xeon).", "r²SCAN+rVV10 single point (68 atoms, 60 k-points): 53 s on 16 vCPUs (AMD EPYC).", "Together these used 30 vCPU-minutes."]}}